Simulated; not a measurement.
{"formula": "Y2SnSi2", "space_group": "P4/mbm", "property": "band gap", "method": {"name": "HSE06, without phonons or spin–orbit coupling", "program": "dft", "known_error": "In our tests HSE06 closed several narrow gaps, of up to 0.3 eV, and an optical one of 0.75 eV. A zero can also be false where the real crystal has a lower symmetry."}, "values": {"band_gap_eV": 0.0, "band_gap_with_spin_orbit_eV": null}, "structure": {"cell": {"a": 7.298, "c": 4.184}, "sites": [["Y", "4g", 0.18, 0.68, 0], ["Sn", "2b", 0, 0, 0.5], ["Si", "4h", 0.3856, 0.8856, 0.5]], "relaxed_in": "r²SCAN", "starting_structure": "a calculated one from the Alexandria database"}, "ground_state": {"method": "r²SCAN", "program": "dft", "energy_above_hull_meV_per_atom": 50, "band_gap_eV": 0.0, "band_gap_with_spin_orbit_eV": 0.0, "magnetic_order": "none"}, "notes_on_the_results": {"notes": ["HSE06 with spin–orbit coupling wasn't run, since so plain a metal would have no gap with it either."]}, "run_times": {"this_property": ["HSE06 single point with band energies (10 atoms, 64 k-points, bands at 7 k-points): 17 s on 16 vCPUs (AMD EPYC)."]}}